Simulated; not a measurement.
{"formula": "ErSi2", "space_group": "P6/mmm", "property": "relaxed structure and ground state", "method": {"name": "rev-vdW-DF2", "program": "VASP 6.6.1", "in_general": "The crystal is relaxed with density functional theory in VASP, a plane-wave PAW code, using rev-vdW-DF2, a nonlocal van der Waals functional, with spin. DFT starts from a learned potential's guess (PET-MAD or PET-OMat) where that lies near the starting structure, and from the starting structure too where the guess goes far. A few collinear magnetic orders are tried wherever a moment survives, and the relaxation keeps the starting symmetry unless such an order lowers it. All this is at 0 K, for perfectly ordered crystals, without zero-point energy, spin–orbit coupling or a Hubbard U. VASP gives the energies, forces and stresses, and our own optimiser moves the atoms and the cell, with the stress corrected for the finite cutoff.", "caveats": ["Holding 4f in the core can leave false steps in formation energy against La and Lu, which keep it in the valence. We haven't measured them in rev-vdW-DF2. A frozen 4f shell overstates the lanthanides' contraction. In our r²SCAN tests against measured cells, insulators' volumes were typically 2% too large with Pr or Nd and 1 to 2% too small with Dy to Tm, against 0.5% too large with Y, La or Lu.", "The real crystal lacks some of its Si. This is the ideal structure, with none missing.", "Our PAW files hold the 4f electrons of Er in the core, as those of a trivalent ion, so its 4f moments and levels are left out unless a method treats that shell by name."]}, "notes": ["Er is calculated as trivalent, with its 4f electrons held in the core, so their moment and levels are left out.", "Holding 4f in the core can leave false steps in formation energy against La and Lu, which keep it in the valence. We haven't measured them in rev-vdW-DF2. A frozen 4f shell overstates the lanthanides' contraction. In our r²SCAN tests against measured cells, insulators' volumes were typically 2% too large with Pr or Nd and 1 to 2% too small with Dy to Tm, against 0.5% too large with Y, La or Lu."], "structure": {"cell": {"a": 4.087, "c": 3.833}, "sites": [["Er", "1a", 0, 0, 0], ["Si", "2d", "1/3", "2/3", 0.5]], "relaxed_in": "rev-vdW-DF2", "starting_structure": "a calculated one from the Materials Project", "before_relaxation": {"space_group": "P6/mmm", "cell": {"a": 4.07, "c": 3.862}, "sites": [["Er", "1a", 0, 0, 0], ["Si", "2d", "1/3", "2/3", 0.5]]}}, "values": {"volume_Å3_per_atom": 18.48, "density_g_per_cm3": 6.69, "formation_energy_eV_per_atom": -0.496, "band_gap_eV": 0.0, "magnetic_order_without_4f_moments": "none"}, "notes_on_the_results": {"notes": ["Relaxed ErSi₂: space group P6/mmm, 3 atoms in the primitive cell, 18.48 Å³ per atom, 6.69 g/cm³", "Neighbours: Er has 12 Si at 3.04 Å. Si has 3 Si at 2.36 Å and 6 Er at 3.04 Å. The shortest Er–Er distance is 3.83 Å.", "Formation energy: −0.496 eV per atom, from hcp Er (space group P6_3/mmc) and Si (space group Fd-3m).", "Magnetism: no moments. No lower state came from starting with parallel spins. Er's 4f moment is left out, since its 4f electrons are held in the core.", "Band gap (rev-vdW-DF2): none, so it is a metal. The density of states at the Fermi level, averaged over about 0.1 eV, is 0.64 per eV per atom."]}, "run_times": {"this_calculation": ["The learned potential PET-OMat, first guess at the structure, which DFT may not use (3 atoms): 8 s on 4 vCPUs (AMD EPYC).", "VASP, rev-vdW-DF2 single point, 3 runs (3 atoms, light settings): from 11 s (5×5×5 k-mesh, spin-polarised) to 20 s (8×8×8 k-mesh, spin-polarised) on 16 vCPUs (AMD EPYC), summing to 42 s.", "The learned potential PET-OMat, finite-difference Hessian to precondition DFT's relaxation, 2 runs (3 atoms): 11 to 13 s each on 4 vCPUs (AMD EPYC).", "VASP, rev-vdW-DF2 relaxation, 2 runs (3 atoms): 39 s (392 k-points, 4 steps) and 47 s (2,366 k-points, 3 steps) on 16 vCPUs (AMD EPYC).", "VASP, rev-vdW-DF2 single point with band energies (3 atoms, 10×10×10 k-mesh, bands at 188 k-points): 35 s on 16 vCPUs (AMD EPYC).", "Together these used 46 vCPU-minutes."]}}